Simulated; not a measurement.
{"material": "HfO2 with Ti on 6.25% of the cation sites, stress-free", "series": ["Fluorite oxides with 2 Ti on cation sites, in a cell of 32 formula units, stress-free: the host changes", "HfO2 with 2 X on cation sites, in a cell of 32 formula units, stress-free: the element X changes", "HfO2 with n Ti on cation sites, in a cell of 32 formula units, stress-free: the number n changes"], "method": "Plane-wave PAW DFT in our DFT code, with static nuclei, in a neutral periodic cell of 32 formula units, Hf30Ti2O64. Structures were searched with the learned potential PET-MAD, which also proposed the steps, and relaxed on r²SCAN+rVV10's forces at the k-point (¼, ¼, ¼). Values in r²SCAN, PBEsol and LDA are each relaxed again in that functional, on its own lattice, and HSE06's are single points on the r²SCAN+rVV10 structures. Energies, gaps and charges are taken on four k-points that include Γ, after a search for lower electronic states, which also tries spin in the main method, and in the others if the gap is narrow. A gap is between the last filled and the first empty level there, a defect's included. The smooth cutoff is centred at 570 eV, or 510 eV in HSE06. The cell's edges are free and its angles held. The polar phase's long axis is a, its polar and spacer layers alternate along b, and its polar axis is c. Space groups are those of the pure oxides. The starting state was tested for a plateau by relaxing its atoms further, towards 0.001 eV/Å, and then its cell if they moved, and any fall of over 0.5 meV per formula unit was kept. The reversed states and any minimum on a route weren't tested so. The cations are in one fixed quasi-random arrangement. Coordinations are Hoppe's effective ones, with their weighted bond lengths. The dopants' and vacancies' sites aren't searched again in the reversed state, so it can differ in energy. Uniform reversal is a climbing elastic band on which the rows of anions along c are held in step, as is the ions' net shift along a and b. The atoms are otherwise free. A barrier is its top over the starting state. That top wasn't tested for a second unstable direction, so a lower way may lie beside it. The polarisation is half the charge that a reversal moves along c, by Berry phases. Those phases, and the images' and the reversed state's energies, are at (¼, ¼, ¼). The steepest slope is the field along c at which the band's own path would run downhill throughout. Nothing is relaxed in a field, so it only estimates the intrinsic coercive field. Real films switch by nuclei and moving walls, at lower fields. The free path holds no atoms, and its barrier depends on the cell's size. It was searched with PET-MAD, on which its way between the saddles rests. The other methods have only the saddle that is highest in the main one.", "known_errors": ["The checks against measurements give mean differences, for r²SCAN+rVV10 unless another method is named. Our marks were set beforehand. A value's is in brackets, and changes between compositions or stresses have to be within 50% of their size, with 80% going the right way.", "The polarisation by the tetragonal route, against spontaneous ones inferred from Y-doped HfO2 films: 12% off on 3 values (mark 20%). This met our marks.", "That polarisation, against √3 times the remanent one of (111) HfO2 films with Ce, Y or Zr: 2.1 times as large on 5 values (mark 20%); the changes are 46% off; 2 of 2 go the right way. This missed our marks. A remanent value counts only the part of a film that is polar and switches.", "The steepest slope of a uniform reversal's energy against its polarisation, on the route where it's least, against the coercive fields along c of (111) HfO2 films with Ce, Y or Zr: 7.7 times as large on 5 values (mark 50%). This missed our marks. Films switch by nuclei and moving walls.", "Barriers have no measured values. Other dopants weren't checked, nor the effects of vacancies or strain.", "VASP's r²SCAN+rVV10 differs by 4% on 22 barriers (of 74 meV per formula unit on average).", "In undoped crystals, on 24 barriers (of 106 meV per formula unit on average), the differences from the RPA are 5% for r²SCAN+rVV10, 7% for r²SCAN, 5% for PBEsol, 9% for LDA and 12% for HSE06.", "The free path is searched twice, the second time harder, and the lower sound one is kept. ", "Our DFT code warns that the Berry phases' mesh is coarse, but 2×2×4 k-points changed 15 polarisations by 0.3% at most.", "Another quasi-random arrangement of the dopants changed 48 uniform barriers by 11% on average, and 37 meV per formula unit at most."], "starting_state": {"r²SCAN+rVV10": {"a_b_c_A": [5.222, 4.999, 5.03], "volume_per_cation_site_A3": 32.82, "by_element": {"Ti": {"coordination": 6.0, "bond_A": 2.022, "bader_charge_e": 2.36}, "Hf": {"coordination": 6.8, "bond_A": 2.129, "bader_charge_e": 2.73}, "O": {"coordination": 3.4, "bond_A": 2.12, "bader_charge_e": -1.35}}, "mean_anion_shifts_from_fluorite_A": {"tetragonal_along_a": 0.356, "polar_along_c": 0.284, "antipolar_along_c": 0.284}}, "gap_eV": {"r²SCAN+rVV10": 3.38, "HSE06": 4.68}}, "uniform_reversal": {"by the tetragonal structure": {"motion": "The threefold oxygens go back through their fluorite sites, and the same layers end polar.", "barrier_meV_per_formula_unit": {"r²SCAN+rVV10": 77.6, "r²SCAN": 73.4, "PBEsol": 73.0, "LDA": 76.5, "HSE06": 68.0}, "polarisation_uC_per_cm2": {"r²SCAN+rVV10": 54.2, "r²SCAN": 51.5, "PBEsol": 54.6, "LDA": 57.6}, "steepest_slope_as_a_field_there_and_back_MV_per_cm": {"r²SCAN+rVV10": [14.7, 20.3], "r²SCAN": [13.7, 19.8], "PBEsol": [14.9, 19.3], "LDA": [16.1, 20.5]}, "reversed_state's_energy_meV_per_formula_unit": {"r²SCAN+rVV10": 2.0, "r²SCAN": 2.1, "PBEsol": 1.9, "LDA": 1.9}, "r²SCAN+rVV10": {"tetragonal_minimum": "yes", "anions'_mean_travel_against_the_cations_A": 0.569, "effective_charge_of_an_anion_over_that_travel_e": -1.95, "images": {"charge_switched_uC_per_cm2": [0.0, 8.0, 16.0, 25.6, 37.3, 44.9, 53.8, 66.6, 77.9, 86.2, 93.7, 100.8, 108.4], "energy_meV_per_formula_unit": [0.0, 9.8, 32.3, 57.2, 67.5, 65.1, 62.0, 69.4, 77.7, 42.4, 14.3, 2.0], "largest_force_left_eV_per_A": 0.03}}, "top": {"r²SCAN+rVV10": {"a_b_c_A": [5.209, 5.042, 5.043], "volume_per_cation_site_A3": 33.11, "by_element": {"Ti": {"coordination": 4.2, "bond_A": 1.902, "bader_charge_e": 2.34}, "Hf": {"coordination": 6.3, "bond_A": 2.12, "bader_charge_e": 2.74}, "O": {"coordination": 3.1, "bond_A": 2.104, "bader_charge_e": -1.35}}, "mean_anion_shifts_from_fluorite_A": {"tetragonal_along_a": 0.319, "polar_along_c": -0.119, "antipolar_along_c": -0.076}}, "gap_eV": {"r²SCAN+rVV10": 3.63, "HSE06": 4.92}}}, "with the layers changing roles": {"motion": "The spacer layers turn polar as the polar ones turn into spacers. Halfway is the Pbcn structure, or the tetragonal one where the antipolar shift vanishes.", "barrier_meV_per_formula_unit": {"r²SCAN+rVV10": 70.3, "r²SCAN": 43.5, "PBEsol": 69.5, "HSE06": 29.1}, "HSE06_along_the_band": {"about": "The r²SCAN+rVV10 top is image 8, where the start is 0. HSE06 was run on each inner image whose r²SCAN+rVV10 energy over the start is positive and exceeds 80% of HSE06's at that top, and its highest counts as its top. Its own path wasn't relaxed.", "energy_by_image_meV_per_formula_unit": {"2": 19.0, "3": 29.0, "4": 25.5, "5": -3.6, "6": -24.8, "7": -3.5, "8": 25.6, "9": 29.1, "10": 19.4}}, "polarisation_uC_per_cm2": {"r²SCAN+rVV10": 54.1, "r²SCAN": 51.3, "PBEsol": 54.5, "LDA": 57.5}, "steepest_slope_as_a_field_there_and_back_MV_per_cm": {"r²SCAN+rVV10": [13.2, 13.3], "r²SCAN": [17.2, 17.0], "PBEsol": [13.1, 13.1], "LDA": [18.2, 18.2]}, "reversed_state's_energy_meV_per_formula_unit": {"r²SCAN+rVV10": 0.0, "r²SCAN": 0.0, "PBEsol": 0.0, "LDA": 0.0}, "antipolar_shift_near_halfway_A": {"r²SCAN+rVV10": 0.4, "r²SCAN": 0.4, "PBEsol": 0.4, "LDA": 0.39}, "r²SCAN+rVV10": {"anions'_mean_travel_against_the_cations_A": 0.568, "effective_charge_of_an_anion_over_that_travel_e": -1.95, "images": {"charge_switched_uC_per_cm2": [0.0, 10.0, 30.4, 38.0, 48.2, 54.1, 59.9, 70.3, 77.5, 87.2, 98.1, 108.2], "energy_meV_per_formula_unit": [0.0, 13.2, 41.5, 63.5, 70.4, 56.7, 44.9, 56.8, 70.4, 63.9, 42.1, 13.3, 0.0], "largest_force_left_eV_per_A": 0.03}}, "top": {"r²SCAN+rVV10": {"a_b_c_A": [5.493, 4.974, 5.098], "volume_per_cation_site_A3": 34.82, "by_element": {"Ti": {"coordination": 5.5, "bond_A": 1.962, "bader_charge_e": 2.38}, "Hf": {"coordination": 5.8, "bond_A": 2.085, "bader_charge_e": 2.74}, "O": {"bond_A": 2.076, "bader_charge_e": -1.36}}, "mean_anion_shifts_from_fluorite_A": {"tetragonal_along_a": 0.486, "polar_along_c": -0.095, "antipolar_along_c": 0.315}}, "gap_eV": {"r²SCAN+rVV10": 3.83, "HSE06": 5.14}}}, "across the cation planes": {"motion": "The threefold oxygens go on through a plane of cations, by the Pbcm structure. That moves charge the opposite way to the other two routes.", "barrier_meV_per_formula_unit": {"r²SCAN+rVV10": 152.5, "r²SCAN": 166.0, "PBEsol": 153.3, "LDA": 149.2, "HSE06": 181.4}, "polarisation_uC_per_cm2": {"r²SCAN+rVV10": 68.7, "r²SCAN": 70.6, "PBEsol": 68.3, "LDA": 67.5}, "steepest_slope_as_a_field_there_and_back_MV_per_cm": {"r²SCAN+rVV10": [16.7, 16.7], "r²SCAN": [17.5, 17.5], "PBEsol": [17.4, 17.3], "LDA": [18.3, 18.3]}, "reversed_state's_energy_meV_per_formula_unit": {"r²SCAN+rVV10": 0.1, "r²SCAN": 0.1, "PBEsol": 0.1, "LDA": 0.1}, "r²SCAN+rVV10": {"anions'_mean_travel_against_the_cations_A": 0.69, "effective_charge_of_an_anion_over_that_travel_e": -2.04, "images": {"charge_switched_uC_per_cm2": [0.0, 8.9, 20.4, 34.5, 50.7, 68.5, 86.5, 102.8, 116.9, 128.4, 137.3], "energy_meV_per_formula_unit": [0.0, 11.1, 45.3, 92.8, 135.0, 152.5, 135.0, 92.9, 45.5, 11.1, 0.1], "largest_force_left_eV_per_A": 0.03}}, "top": {"r²SCAN+rVV10": {"a_b_c_A": [5.241, 4.949, 4.943], "volume_per_cation_site_A3": 32.05, "by_element": {"Ti": {"coordination": 5.5, "bond_A": 1.977, "bader_charge_e": 2.34}, "Hf": {"coordination": 6.2, "bond_A": 2.115, "bader_charge_e": 2.72}, "O": {"coordination": 3.1, "bond_A": 2.091, "bader_charge_e": -1.35}}, "mean_anion_shifts_from_fluorite_A": {"tetragonal_along_a": 0.367, "polar_along_c": 0.617, "antipolar_along_c": 0.617}}, "gap_eV": {"r²SCAN+rVV10": 3.54, "HSE06": 4.74}}}}, "easiest_uniform_route": {"r²SCAN+rVV10": "with the layers changing roles", "r²SCAN": "with the layers changing roles", "PBEsol": "with the layers changing roles", "LDA": "by the tetragonal structure", "HSE06": "with the layers changing roles"}, "lowest_free_path_found": {"search": "PET-MAD relaxed 14 paths, towards 3 reversed states. The one that was kept, by its r²SCAN+rVV10 top, began as the route across the cation planes, taken by single rows of oxygen. It has 4 high summits in PET-MAD, of which r²SCAN+rVV10 refined 2.", "barrier_meV_per_formula_unit": {"r²SCAN+rVV10": 58.1, "PBEsol": 56.5, "LDA": 55.5}, "PET-MAD": {"deepest_well_on_the_way_under_both_polar_states_meV_per_formula_unit": 12}, "r²SCAN+rVV10": {"barrier_eV_per_cell": 1.86, "barrier_over_the_lowest_uniform_one": 0.83, "rows_of_oxygen_at_the_top": {"under a fifth of the way": 0, "on their way": 3, "over four fifths of the way": 5}}, "top": {"r²SCAN+rVV10": {"a_b_c_A": [5.212, 4.972, 5.023], "volume_per_cation_site_A3": 32.55, "by_element": {"Ti": {"coordination": 6.2, "bond_A": 2.028, "bader_charge_e": 2.36}, "Hf": {"coordination": 6.7, "bond_A": 2.128, "bader_charge_e": 2.73}, "O": {"coordination": 3.4, "bond_A": 2.117, "bader_charge_e": -1.35}}, "mean_anion_shifts_from_fluorite_A": {"tetragonal_along_a": 0.315, "polar_along_c": 0.816, "antipolar_along_c": 0.813}}, "gap_eV": {"r²SCAN+rVV10": 3.32, "HSE06": 4.6}}}, "changes": {"from": "HfO2, stress-free", "the barrier to uniform reversal by the tetragonal structure, in meV per formula unit": {"r²SCAN+rVV10": -8.0, "r²SCAN": -11.2, "PBEsol": -6.8, "LDA": -2.4, "HSE06": -12.2, "methods_agree_on_the_sign": "yes"}, "the barrier to uniform reversal with the layers changing roles, in meV per formula unit": {"r²SCAN": -22.0, "HSE06": -22.9, "methods_agree_on_the_sign": "yes"}, "the barrier to uniform reversal across the cation planes, in meV per formula unit": {"r²SCAN+rVV10": -15.2, "r²SCAN": -16.0, "PBEsol": -17.2, "LDA": -17.0, "HSE06": -18.7, "methods_agree_on_the_sign": "yes"}, "the barrier on the lowest free path found, in meV per formula unit": {"r²SCAN+rVV10": -2.8, "PBEsol": -3.5, "LDA": -4.2, "methods_agree_on_the_sign": "yes"}, "the polarisation that reverses by the tetragonal structure, in μC/cm²": {"r²SCAN+rVV10": 0.3, "r²SCAN": -0.7, "PBEsol": 0.2, "LDA": 0.7, "methods_agree_on_the_sign": "no"}, "the polarisation that reverses across the cation planes, in μC/cm²": {"r²SCAN+rVV10": 0.5, "r²SCAN": 1.3, "PBEsol": 0.6, "LDA": 0.1, "methods_agree_on_the_sign": "too close to tell"}}, "r²SCAN+rVV10_structure_at_the_top_with_the_layers_changing_roles": {"cell_A": [[10.986, 0.0, 0.0], [0.0, 9.948, 0.0], [0.0, 0.0, 10.196]], "fractional_positions": {"Ti": "0.0280 0.0009 0.0184; 0.2208 0.5029 0.2751", "Hf": "0.0247 0.9955 0.5302; 0.9749 0.2453 0.2689; 0.9797 0.2574 0.7784; 0.0232 0.4955 0.0297; 0.0284 0.4995 0.5218; 0.9742 0.7567 0.2737; 0.9818 0.7570 0.7809; 0.2188 0.9976 0.2720; 0.2301 0.9979 0.7787; 0.2682 0.2604 0.0327; 0.2755 0.2539 0.5230; 0.2272 0.4935 0.7765; 0.2712 0.7504 0.0231; 0.2735 0.7527 0.5250; 0.5219 0.0010 0.0223; 0.5219 0.9948 0.5266; 0.4749 0.2521 0.2745; 0.4730 0.2575 0.7765; 0.5233 0.4987 0.0240; 0.5287 0.4961 0.5257; 0.4725 0.7509 0.2727; 0.4761 0.7536 0.7743; 0.7212 0.9947 0.2772; 0.7265 0.0006 0.7720; 0.7715 0.2513 0.0223; 0.7803 0.2534 0.5248; 0.7265 0.4998 0.2723; 0.7296 0.4959 0.7768; 0.7736 0.7550 0.0225; 0.7784 0.7543 0.5281", "O": "0.1718 0.1065 0.1071; 0.0743 0.1088 0.3664; 0.1788 0.1049 0.6126; 0.0703 0.1006 0.8623; 0.0923 0.3705 0.1723; 0.1764 0.3906 0.4195; 0.0942 0.3724 0.6672; 0.1505 0.3678 0.9176; 0.1763 0.6036 0.1152; 0.0736 0.6044 0.3536; 0.1793 0.6052 0.6132; 0.0764 0.6062 0.8659; 0.0760 0.8867 0.1658; 0.1565 0.8697 0.4172; 0.0968 0.8719 0.6715; 0.1573 0.8752 0.9229; 0.4219 0.1491 0.1069; 0.3210 0.1427 0.3574; 0.4261 0.1435 0.6140; 0.3200 0.1509 0.8638; 0.3327 0.3850 0.1809; 0.4237 0.3635 0.4288; 0.3424 0.3783 0.6683; 0.4008 0.3849 0.9200; 0.4265 0.6477 0.1051; 0.3179 0.6329 0.3568; 0.4292 0.6456 0.6084; 0.3234 0.6462 0.8577; 0.3300 0.8707 0.1735; 0.4092 0.8703 0.4215; 0.3427 0.8774 0.6689; 0.4061 0.8800 0.9193; 0.6738 0.1074 0.1116; 0.5702 0.1045 0.3617; 0.6780 0.1051 0.6062; 0.5729 0.1088 0.8585; 0.5876 0.3764 0.1714; 0.6709 0.3797 0.4226; 0.5933 0.3737 0.6727; 0.6556 0.3728 0.9209; 0.6754 0.6081 0.1083; 0.5725 0.6045 0.3577; 0.6810 0.6056 0.6122; 0.5756 0.6072 0.8600; 0.5800 0.8790 0.1719; 0.6592 0.8714 0.4231; 0.5929 0.8739 0.6716; 0.6603 0.8788 0.9210; 0.9288 0.1324 0.1003; 0.8228 0.1428 0.3575; 0.9295 0.1453 0.6144; 0.8215 0.1505 0.8560; 0.8399 0.3710 0.1709; 0.9232 0.3661 0.4219; 0.8452 0.3792 0.6702; 0.9045 0.3821 0.9204; 0.9245 0.6433 0.1102; 0.8264 0.6413 0.3647; 0.9339 0.6490 0.6113; 0.8258 0.6507 0.8563; 0.8272 0.8656 0.1776; 0.9094 0.8789 0.4200; 0.8471 0.8813 0.6717; 0.9163 0.8836 0.9293"}}, "run_times": ["tighter r²SCAN+rVV10 relaxations of the phases in our DFT code, 15 runs (96 atoms): 57 to 197 s each on 8 vCPUs (AMD EPYC, Intel Xeon).", "one route's r²SCAN+rVV10 relaxations and elastic bands in our DFT code, with starts and steps from PET-MAD, 3 runs (96 atoms): 1,027 to 1,864 s each on 4 vCPUs (AMD EPYC).", "one route's r²SCAN+rVV10 relaxations and elastic bands in our DFT code, with starts and steps from PET-MAD (96 atoms): 529 s on 8 vCPUs (AMD EPYC).", "a search for paths with PET-MAD, and its r²SCAN+rVV10 saddles in our DFT code, 2 runs (96 atoms): 694 to 1,074 s each on 16 vCPUs (AMD EPYC).", "r²SCAN+rVV10 single points in our DFT code, with a search for lower electronic states and Bader charges (96 atoms): 726 s on 16 vCPUs (AMD EPYC).", "the phases, bands and saddle relaxed again in r²SCAN, in our DFT code, with steps from PET-MAD (96 atoms): 1,391 s on 8 vCPUs (AMD EPYC).", "tighter r²SCAN relaxations of the phases in our DFT code (96 atoms): 259 s on 8 vCPUs (AMD EPYC).", "r²SCAN single points in our DFT code, with a search for lower electronic states (96 atoms): 357 s on 16 vCPUs (AMD EPYC).", "the phases, bands and saddle relaxed again in PBEsol, in our DFT code, with steps from PET-MAD (96 atoms): 917 s on 8 vCPUs (AMD EPYC).", "tighter PBEsol relaxations of the phases in our DFT code (96 atoms): 209 s on 8 vCPUs (AMD EPYC).", "PBEsol single points in our DFT code, with a search for lower electronic states (96 atoms): 92 s on 16 vCPUs (AMD EPYC).", "the phases, bands and saddle relaxed again in LDA, in our DFT code, with steps from PET-MAD (96 atoms): 1,063 s on 8 vCPUs (AMD EPYC).", "tighter LDA relaxations of the phases in our DFT code (96 atoms): 172 s on 8 vCPUs (AMD EPYC).", "LDA single points in our DFT code, with a search for lower electronic states (96 atoms): 82 s on 16 vCPUs (AMD EPYC).", "HSE06 single points in our DFT code, with a search for lower electronic states (96 atoms): 79 s on one H200.", "r²SCAN+rVV10 single points in our DFT code, with a search for lower electronic states and Berry phases (96 atoms): 1,304 s on 16 vCPUs (AMD EPYC).", "r²SCAN single points in our DFT code, with a search for lower electronic states and Berry phases (96 atoms): 966 s on 16 vCPUs (AMD EPYC).", "PBEsol single points in our DFT code, with a search for lower electronic states and Berry phases (96 atoms): 275 s on 16 vCPUs (AMD EPYC).", "LDA single points in our DFT code, with a search for lower electronic states and Berry phases (96 atoms): 247 s on 16 vCPUs (AMD EPYC).", "r²SCAN+rVV10 single points in our DFT code, with a search for lower electronic states, 2 runs (96 atoms): 215 to 226 s each on 8 vCPUs (AMD EPYC).", "HSE06 single points in our DFT code, with a search for lower electronic states (96 atoms): 102 s on one H100."]}